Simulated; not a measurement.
{"material": "amorphous HfAl₂O₅", "defect": "Cu in place of Hf", "method": "These results are calculated by density functional theory, in the hybrid HSE06 unless a key names another functional. The film is modelled by 6 periodic cells, with no surface, which were chosen from 8 for a low energy and a wide gap. First the learned potential PET-MAD-S 1.6 quenched them from the melt at about 70 K/ps, with springs to keep hot anions from pairing. r²SCAN then aged each by keeping whichever of over 100 local disturbances lowered it, and r²SCAN+rVV10 relaxed it to zero stress. Plain r²SCAN then relaxed its atoms once more. Each site is a random Hf atom of a cell. The film only relaxes about the defect, and isn't melted or annealed with it, so an impurity that was there during growth may be bonded otherwise. Our plane-wave PAW DFT code relaxed each charge at fixed volume and spin, first in r²SCAN (500 eV) from distorted starts and from the neighbouring charges' structures, and then in HSE06 (450 eV) from the best of those, at the k-point (¼, ¼, ¼), with Γ too for the band edges. Spin–orbit coupling and zero-point motion are left out. Charged cells have Kumagai and Oba's correction, and vertical levels that of Gake et al., both in our own code, with the film's dielectric constants from perturbation theory in r²SCAN, at Γ in one to three of its cells. A carrier that is trapped away from the defect gets a point charge of its own, even in a neutral cell. Where such a neutral has one pair and no spin, the defect's point charge is shifted by the dipole of the ions' moves. With a distant carrier the correction is rough, and can be off by more than the error stated below.", "known_error": "In our tests, mostly on vacancies, H and main-group guests in oxides and nitrides, a site's thermodynamic level in HSE06 moved by 0.05 eV in VASP at the same structures (root mean square), by 0.2 in a cell four times as large, and by 0.2 with 60% more starts, which moved a mean of six sites by 0.1. Most hardly moved, and a few by 1 eV or more. Those starts moved HSE06's vertical levels by 0.4 eV, and formation energies in both HSE06 and r²SCAN by 0.2, apart from two sites in Si₃N₄. Where we compared them, HSE06's gaps of such cells lay from about 1.5 eV under measured ones (SiO₂ and AlN) to about 1 over (Nb₂O₅), so whether a level near an edge is in a real film's gap isn't settled.", "check_against_measurements": "In HSE06, eleven vertical levels in amorphous oxides were 0.9 eV from measured absorption, photoemission and detrapping energies (root mean square), which misses our bar of 0.6, though an absorption also has the attraction that these leave out. The error in a change was 1.2 eV, against 2.1 for predicting none. HSE06's thermodynamic levels in two silicate glasses failed against redox potentials in melts: under 80% of pairs were in order, and changes were worse than predicting none. A melt compensates each charge and these cells don't, and the errors follow the defect's charge, by about 1 eV for each unit.", "definitions": "A level is the Fermi level at which two relaxed charges are equal in energy, whatever barrier lies between them. A vertical level keeps the atoms of its first charge, and has no attraction between electron and hole. Each method's edges are its own highest filled and lowest empty levels of the same cell with nothing added. They can be tail states, and they and the film's own traps can lie on the miscoordinated atoms that a fast quench leaves. U is the level at which a charge gains an electron less that at which it loses one. It is given only at sites where every carrier is on or beside the defect, and the spin on the Cu changes in both steps with no bond between anions made or broken, so its mean needn't be the difference of the mean levels. A carrier counts as spread if under about half of it lies in a sphere of 15 atoms' volume. So small a cell can't hold a shallow, hydrogen-like state. A state with no unpaired electron is spin-restricted. Some vertical levels' final states were also tried with two unpaired electrons, of parallel or opposed spins, and the lowest that is on or beside the defect counts. Each method has its own state of each charge, which is the lowest that it found before any correction, except that one with a spread carrier has to be 0.7 eV lower to count, and one with a carrier trapped elsewhere 0.5 eV. Charges that weren't tried can be lower, as the film itself can trap further carriers. A bond is any contact within 0.45 Å of the covalent radii's sum that no third atom bridges at over 80°. But two cations, or two anions, that have two N or O neighbours in common count as bonded only if they share a filled orbital near the gap. Formation energies have the Fermi level at the method's own valence edge, and exchange atoms with fcc Cu and hcp Hf. They leave out what the glass itself gained, where undoing the defect shows a gain. If the Cu held all the change, its formal valence would be the charge plus 4. An atom's spin or share is that in its Voronoi cell. Where a state lists contacts between the film's cations, two that have an N or O neighbour in common appear only if they share a filled orbital near the gap. A real bond can be missing from that list.", "charges_tried": ["0", "−1", "−2", "−3"], "site": "3 of 6", "place_angstrom": [7.17, 3.52, 10.49], "bonds_of_the_Hf_that_was_there_in_r2scan": "O at 2.04, O at 2.04, O at 2.08, O at 2.14, O at 2.20, O at 2.35, O at 2.37 Å", "the_host_cells_atoms_by_number_of_bonds_in_r2scan": {"Al": {"4": 9, "5": 15, "6": 4}, "Hf": {"6": 4, "7": 8, "8": 2}, "O": {"2": 1, "3": 47, "4": 22}}, "structure_before_relaxing_made_from_the_r2scan_host": {"lattice_angstrom": [[10.481, 0.263, -0.038], [0.264, 10.59, -0.136], [-0.039, -0.135, 10.837]], "positions_angstrom": {"Al1": [2.54, 3.18, 4.39], "Al2": [7.61, 3.88, 3.61], "Al3": [4.09, 4.8, 6.17], "Al4": [2.14, 8.14, 10.09], "Al5": [4.67, 5.15, 3.28], "Al6": [9.76, 1.92, 10.57], "Al7": [1.59, 0.49, 8.94], "Al8": [3.72, 10.26, 3.5], "Al9": [9.7, 6.68, 6.04], "Al10": [6.31, 9.16, 2.06], "Al11": [3.95, 3.42, 10.56], "Al12": [9.69, 4.06, 1.84], "Al13": [10.24, 7.91, 8.89], "Al14": [7.59, 6.3, 1.47], "Al15": [4.96, 1.39, 8.42], "Al16": [0.6, 8.87, 3.81], "Al17": [2.54, 2.82, 7.79], "Al18": [7.03, 5.8, 5.54], "Al19": [2.71, 5.88, 8.88], "Al20": [3.35, 7.82, 2.44], "Al21": [9.65, 8.5, 0.91], "Al22": [8.26, 8.24, 3.76], "Al23": [1.1, 8.61, 6.72], "Al24": [0.82, 0.79, 4.53], "Al25": [1.73, 5.48, 1.15], "Al26": [1.81, 6.0, 4.28], "Al27": [3.59, 10.35, 6.35], "Al28": [10.05, 3.88, 5.13], "Hf29": [7.59, 8.49, 7.12], "Hf30": [4.67, 6.72, 10.85], "Hf31": [1.92, 1.95, 1.38], "Hf32": [9.55, 1.03, 7.12], "Hf33": [4.58, 7.74, 7.24], "Hf34": [7.5, 0.05, 9.79], "Hf35": [8.48, 0.85, 2.29], "Hf36": [7.74, 6.49, 9.3], "Hf37": [5.11, 1.92, 2.23], "Hf38": [4.42, 10.18, 0.06], "Hf39": [10.28, 4.29, 8.42], "Hf40": [7.05, 3.12, 7.06], "Hf41": [6.4, 0.3, 5.38], "O42": [5.92, 7.19, 5.9], "O43": [7.96, 4.56, 1.71], "O44": [9.86, 8.2, 7.03], "O45": [2.31, 8.97, 3.36], "O46": [3.54, 5.99, 7.27], "O47": [9.78, 6.16, 9.02], "O48": [5.51, 3.45, 0.78], "O49": [1.46, 7.47, 8.39], "O50": [1.8, 4.37, 8.51], "O51": [10.19, 2.38, 1.48], "O52": [0.83, 7.2, 5.14], "O53": [5.82, 8.59, 0.39], "O54": [3.98, 3.45, 3.28], "O55": [5.61, 10.54, 9.31], "O56": [8.08, 6.46, 7.06], "O57": [5.83, 0.27, 1.38], "O58": [9.23, 0.88, 9.25], "O59": [10.29, 5.06, 6.48], "O60": [0.83, 10.07, 7.77], "O61": [8.57, 6.69, 4.64], "O62": [2.51, 3.87, 0.84], "O63": [0.13, 5.12, 1.5], "O64": [9.0, 2.91, 7.6], "O65": [8.76, 10.03, 0.68], "O66": [7.3, 4.57, 8.74], "O67": [1.02, 1.2, 10.51], "O68": [7.99, 1.82, 0.42], "O69": [9.35, 3.62, 10.21], "O70": [10.23, 0.31, 3.19], "O71": [5.78, 4.56, 6.37], "O72": [2.15, 6.3, 10.61], "O73": [7.14, 7.6, 2.54], "O74": [0.38, 8.28, 10.57], "O75": [5.58, 1.7, 6.75], "O76": [7.02, 2.29, 3.01], "O77": [7.91, 10.47, 7.52], "O78": [7.94, 1.5, 5.73], "O79": [4.77, 8.89, 3.0], "O80": [2.9, 8.75, 6.54], "O81": [3.98, 2.82, 8.86], "O82": [4.47, 6.33, 1.99], "O83": [0.94, 2.09, 8.15], "O84": [2.09, 6.49, 2.61], "O85": [7.81, 9.14, 5.25], "O86": [3.59, 5.64, 4.64], "O87": [0.47, 9.8, 5.34], "O88": [3.74, 1.65, 11.16], "O89": [6.23, 7.64, 8.49], "O90": [0.09, 1.95, 5.62], "O91": [8.02, 4.15, 5.43], "O92": [2.73, 9.84, 9.73], "O93": [4.16, 5.06, 9.86], "O94": [9.83, 8.37, 2.75], "O95": [8.5, 8.55, 9.11], "O96": [3.12, 0.86, 7.83], "O97": [5.28, 9.72, 6.41], "O98": [4.96, 0.77, 4.01], "O99": [6.61, 2.11, 9.07], "O100": [3.21, 0.46, 2.07], "O101": [6.57, 5.88, 0.04], "O102": [3.09, 3.32, 6.12], "O103": [1.64, 2.03, 3.42], "O104": [3.3, 8.44, 0.77], "O105": [1.22, 4.37, 4.44], "O106": [2.6, 0.41, 5.05], "O107": [7.59, 10.04, 3.11], "O108": [8.67, 7.14, 0.4], "O109": [3.78, 7.56, 9.22], "O110": [6.33, 5.11, 3.8], "O111": [9.38, 3.67, 3.52], "Cu112": [7.17, 3.52, 10.49]}}, "gap_in_hse06_ev": 5.73, "gap_in_r2scan_ev": 4.53, "levels": [{"charges": "0/−1", "above_valence_edge_in_hse06_ev": 1.08, "below_conduction_edge_in_hse06_ev": 4.65, "above_valence_edge_in_r2scan_ev": 0.34, "notes_on_hse06": ["Here the spin changes on the atoms beside the Cu, and hardly on the Cu itself."]}, {"charges": "−1/−2", "above_valence_edge_in_hse06_ev": 1.49, "below_conduction_edge_in_hse06_ev": 4.24, "above_valence_edge_in_r2scan_ev": 1.18}, {"charges": "−2/−3", "above_valence_edge_in_hse06_ev": 3.83, "below_conduction_edge_in_hse06_ev": 1.9, "above_valence_edge_in_r2scan_ev": 2.93}], "vertical_levels": [{"from_charge": "0", "to_charge": "−1", "above_valence_edge_in_hse06_ev": 2.62, "below_conduction_edge_in_hse06_ev": 3.11}, {"from_charge": "−1", "to_charge": "−2", "above_valence_edge_in_hse06_ev": 2.78, "below_conduction_edge_in_hse06_ev": 2.95}, {"from_charge": "−2", "to_charge": "−1", "above_valence_edge_in_hse06_ev": 0.35, "below_conduction_edge_in_hse06_ev": 5.38}, {"from_charge": "−2", "to_charge": "−3", "above_valence_edge_in_hse06_ev": 5.36, "below_conduction_edge_in_hse06_ev": 0.37}, {"from_charge": "−3", "to_charge": "−2", "above_valence_edge_in_hse06_ev": 1.8, "below_conduction_edge_in_hse06_ev": 3.93}], "u_by_charge_in_hse06_ev": {"−2": 2.34}, "states_in_hse06": [{"charge": "0", "unpaired_electrons": 1, "carriers": "on or beside the defect", "lowest_of_the_charges_tried_at_fermi_levels": "below 1.08 eV", "formation_energy_in_r2scan_ev": 11.08, "bonds_of_the_added_Cu": "O at 1.80, O at 1.81, O at 1.84, O at 1.88 Å", "atoms_with_most_spin": [{"atom": "O48", "spin": 0.72, "from_the_added_atom_angstrom": 2.6, "bonds": "Al at 1.83, Hf at 2.18 Å"}, {"atom": "O88", "spin": 0.25, "from_the_added_atom_angstrom": 4.1, "bonds": "Al at 1.96, Hf at 2.20, Hf at 2.28, Hf at 2.33 Å"}], "other_minima": [{"uncorrected_energy_over_this_in_hse06_ev": 0.11, "unpaired_electrons": 3, "carriers": "some trapped elsewhere in the film"}, {"uncorrected_energy_over_this_in_hse06_ev": 0.24, "unpaired_electrons": 3}, {"uncorrected_energy_over_this_in_hse06_ev": 0.37, "unpaired_electrons": 1}, {"uncorrected_energy_over_this_in_hse06_ev": 0.37, "unpaired_electrons": 3}, {"uncorrected_energy_over_this_in_hse06_ev": 0.48, "unpaired_electrons": 1}, {"uncorrected_energy_over_this_in_hse06_ev": 0.63, "unpaired_electrons": 3, "carriers": "some trapped elsewhere in the film"}], "unpaired_electrons_tried_in_either_method": [1, 3], "starts": {"HSE06": 8, "r²SCAN": 20}, "largest_force_ev_per_angstrom": 0.04, "relaxed_positions_of_atoms_that_moved_over_0.15_angstrom": {"Al11": [4.18, 3.57, 10.41], "Al12": [9.66, 3.86, 1.81], "Al25": [1.9, 5.42, 1.13], "Hf31": [1.96, 2.3, 1.37], "Hf36": [7.75, 6.36, 9.38], "O43": [8.13, 4.74, 1.95], "O51": [10.05, 2.12, 1.48], "O62": [2.91, 4.03, 0.74], "O63": [0.72, 4.21, 1.53], "O66": [7.43, 4.41, 8.77], "O67": [1.15, 1.43, 10.52], "O68": [7.94, 1.76, 0.22], "O88": [4.0, 1.8, 11.21], "O93": [4.26, 5.19, 9.71], "O99": [6.65, 2.01, 8.87], "O100": [3.19, 0.6, 2.02], "O101": [6.54, 6.05, 0.13], "O108": [8.81, 7.03, 0.48], "O111": [9.41, 3.46, 3.52], "Cu112": [7.63, 3.08, 9.97]}}, {"charge": "−1", "unpaired_electrons": 0, "carriers": "on or beside the defect", "lowest_of_the_charges_tried_at_fermi_levels": "above 1.08 eV and below 1.49 eV", "formation_energy_in_r2scan_ev": 11.43, "correction_included_in_hse06_ev": 0.36, "bonds_of_the_added_Cu": "O at 1.79, O at 1.80, O at 1.85, O at 1.86 Å", "other_minima": [{"uncorrected_energy_over_this_in_hse06_ev": 0.02, "unpaired_electrons": 2}, {"uncorrected_energy_over_this_in_hse06_ev": 0.15, "unpaired_electrons": 0}, {"uncorrected_energy_over_this_in_hse06_ev": 0.21, "unpaired_electrons": 2}], "unpaired_electrons_tried_in_either_method": [0, 2], "starts": {"HSE06": 5, "r²SCAN": 18}, "largest_force_ev_per_angstrom": 0.024, "relaxed_positions_of_atoms_that_moved_over_0.15_angstrom": {"Al1": [2.47, 2.93, 4.52], "Al5": [4.68, 4.89, 2.97], "Al11": [4.02, 3.52, 10.74], "Al16": [0.7, 8.48, 3.91], "Al24": [0.71, 0.63, 4.49], "Al26": [1.84, 5.79, 4.18], "O43": [8.0, 4.71, 1.93], "O48": [5.15, 3.86, 1.42], "O52": [0.82, 6.98, 5.02], "O54": [3.84, 3.24, 3.43], "O66": [7.43, 4.45, 8.74], "O68": [7.97, 1.84, 0.24], "O70": [10.0, 0.41, 3.23], "O86": [3.59, 5.54, 4.49], "O87": [0.5, 9.61, 5.28], "O88": [3.87, 1.75, 11.29], "O99": [6.63, 2.08, 8.92], "O101": [6.57, 6.06, 0.06], "O103": [1.53, 1.89, 3.42], "O105": [1.21, 4.19, 4.44], "O111": [9.36, 3.49, 3.53], "Cu112": [7.68, 3.14, 9.93]}}, {"charge": "−2", "unpaired_electrons": 1, "carriers": "on or beside the defect", "lowest_of_the_charges_tried_at_fermi_levels": "above 1.49 eV and below 3.83 eV", "formation_energy_in_r2scan_ev": 12.61, "correction_included_in_hse06_ev": 1.0, "bonds_of_the_added_Cu": "O at 1.89, O at 1.91, O at 1.96, O at 2.02 Å", "atoms_with_most_spin": [{"atom": "Cu112", "spin": 0.71}], "other_minima": [{"uncorrected_energy_over_this_in_hse06_ev": 0.05, "unpaired_electrons": 1}], "unpaired_electrons_tried_in_either_method": [1], "starts": {"HSE06": 3, "r²SCAN": 17}, "largest_force_ev_per_angstrom": 0.019, "relaxed_positions_of_atoms_that_moved_over_0.15_angstrom": {"Al1": [2.47, 2.93, 4.52], "Al5": [4.69, 4.89, 2.97], "Al11": [4.03, 3.51, 10.73], "Al16": [0.7, 8.49, 3.9], "Al24": [0.71, 0.63, 4.49], "Al26": [1.84, 5.79, 4.17], "O43": [8.01, 4.69, 1.92], "O48": [5.16, 3.84, 1.42], "O52": [0.82, 6.99, 5.0], "O54": [3.84, 3.24, 3.43], "O69": [9.58, 3.63, 10.17], "O70": [10.02, 0.41, 3.2], "O86": [3.59, 5.53, 4.49], "O87": [0.51, 9.62, 5.26], "O88": [3.87, 1.74, 11.28], "O99": [6.67, 1.99, 8.94], "O101": [6.57, 6.06, 0.07], "O103": [1.55, 1.88, 3.43], "O105": [1.21, 4.19, 4.44], "O111": [9.36, 3.5, 3.55], "Cu112": [7.6, 3.23, 10.07]}}, {"charge": "−3", "unpaired_electrons": 0, "carriers": "on or beside the defect", "lowest_of_the_charges_tried_at_fermi_levels": "above 3.83 eV", "formation_energy_in_r2scan_ev": 15.54, "correction_included_in_hse06_ev": 1.83, "bonds_of_the_added_Cu": "O at 2.09, O at 2.14, O at 2.27, O at 2.40 Å", "unpaired_electrons_tried_in_either_method": [0, 2], "starts": {"HSE06": 2, "r²SCAN": 18}, "largest_force_ev_per_angstrom": 0.037, "relaxed_positions_of_atoms_that_moved_over_0.15_angstrom": {"Al5": [4.69, 4.94, 2.98], "Al11": [4.01, 3.5, 10.67], "O43": [7.99, 4.69, 1.91], "O48": [5.24, 3.83, 1.31], "O54": [3.87, 3.31, 3.35], "O63": [0.18, 5.08, 1.72], "O69": [9.77, 3.7, 10.27], "O86": [3.57, 5.55, 4.49], "O88": [3.86, 1.74, 11.26], "O101": [6.54, 6.07, 0.07], "Cu112": [6.68, 3.33, 10.64]}}]}